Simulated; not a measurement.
{"formula": "LaGe", "space_group": "Pnma", "property": "a calculation that gave no result", "of": {"calculation": "the spins' linear response", "settings": {"transition": "Néel", "functional": "r2SCAN"}}, "method": {"name": "the spins' linear response, for the crystal as relaxed in r²SCAN", "program": "dft"}, "notes": ["The remaining notes are on the crystal's structure and ground state.", "A real form can lie above another if it is made at high pressure or temperature. DFT can also misrank two forms, as r²SCAN puts rutile above anatase, and hcp Co above bcc."], "caution": "The crystal's structure or ground state is in some doubt; see the notes after the results.", "structure": {"cell": {"a": 8.495, "b": 4.147, "c": 6.13}, "sites": [["La", "4c", 0.1809, 0.25, 0.1169], ["Ge", "4c", 0.0359, 0.25, 0.6297]], "relaxed_in": "r²SCAN", "starting_structure": "a calculated one from the Materials Project"}, "ground_state": {"method": "r²SCAN", "program": "dft", "energy_above_hull_meV_per_atom": 14, "magnetic_order": "antiferromagnetic", "kind_of_order_is_decided_in_this_method": false}, "notes_on_the_results": {"notes": ["The calculation in r²SCAN gave no ordering temperature. The response couldn't be completed, as happens where a moment dies on the finer mesh or the state is unstable, so there are no values.", "The remaining notes are on the crystal's structure and ground state.", "The crystal lies 14 meV per atom above another structure of this formula, a measured one (COD 7222537) in space group Cmcm.", "The magnetic order is undecided, since the lowest states are too close to rank with confidence. Only some starts reach its moments, and DFT often gives such a metal moments that the real one lacks, so this one's may not be real."]}, "run_times": {"this_calculation": ["r²SCAN single point (8 atoms, 80 k-points, spin-polarised, light settings): 44 s on 4 vCPUs (AMD EPYC).", "r²SCAN single point with exchange couplings, stopped by an error (8 atoms, 432 k-points, spin-polarised): 1.9 min on 16 vCPUs (AMD EPYC).", "Together these used 34 vCPU-minutes."]}}